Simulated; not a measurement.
{"formula": "Ca6Pd2Ag", "space_group": "Immm", "property": "relaxed structure and formation energy", "method": {"name": "r²SCAN", "program": "dft", "known_error": "On alloys and other crystals with few anions or none in our tests, it missed measured formation enthalpies by 0.05 eV per atom and volumes by 1.5% on average. Its competing phases and elements may have used any of our builds. Put on one zero, their energies agreed within 0.13 meV per atom in nine of ten, but about one magnetic run in fifty ended in another state."}, "notes": ["A learned potential took the relaxation's first steps, and DFT finished it. No distortion of lower symmetry was looked for, except any that an order of spins or orbitals brings, so the crystal may be unstable against one.", "The hull is built from a list of measured and predicted phases of these elements, in the same method. Most of those were relaxed by a learned potential and then loosely by DFT, which in a few left the potential's cell as it was.", "In our tests the cohesive energies of 22 transition metals missed by 0.4 eV per atom on average, and a compound carries its elements' errors in proportion.", "The states at the Fermi level are averaged over about 0.1 eV.", "A label such as Ca1 counts that element's sites, in the structure's order.", "The formation energy is relative to fcc Ca, fcc Pd (ferromagnetic in r²SCAN, unlike the real metal; the moments lower that metal by about 10 meV per Pd atom) and fcc Ag.", "Our list of phases has no other structure of this formula, so none was compared."], "structure": {"cell": {"a": 9.667, "b": 9.993, "c": 10.867}, "sites": [["Ca", "8l", 0, 0.3076, 0.2435], ["Ca", "8m", 0.1799, 0, 0.1592], ["Ca", "8n", 0.2862, 0.3249, 0], ["Pd", "4g", 0, 0.1939, 0], ["Pd", "4i", 0, 0, 0.372], ["Ag", "2b", 0, 0.5, 0.5], ["Ag", "2d", 0.5, 0, 0.5]], "relaxed_in": "r²SCAN", "before_relaxation": {"source": "a calculated one from the Alexandria database", "space_group": "Immm", "cell": {"a": 9.608, "b": 9.986, "c": 10.997}, "sites": [["Ca", "8l", 0, 0.3056, 0.2418], ["Ca", "8m", 0.1836, 0, 0.16], ["Ca", "8n", 0.2874, 0.3231, 0], ["Pd", "4g", 0, 0.1855, 0], ["Pd", "4i", 0, 0, 0.3705], ["Ag", "2b", 0, 0.5, 0.5], ["Ag", "2d", 0.5, 0, 0.5]]}}, "values": {"formation_energy_eV_per_atom": -0.412, "energy_above_hull_meV_per_atom": 34, "cohesive_energy_eV_per_atom": 3.03, "band_gap_eV": 0.0, "states_at_fermi_level_per_eV_per_atom": 0.56, "unenhanced_sommerfeld_coefficient_mJ_per_K2_per_mol_of_atoms": 1.33, "density_g_per_cm3": 3.55, "volume_Å3_per_atom": 29.16, "magnetic_order": "none", "dimensions_of_bonding": 3, "is_polar": false, "nearest_neighbours_Å": {"Pd–Pd": 2.78, "Ca–Pd": 2.88, "Pd–Ag": 3.06, "Ca–Ag": 3.27}, "neighbours": {"Ca1": "2 Pd at 2.88 and 3.38 Å, 2 Ag at 3.27 and 3.39 Å and 9 Ca at 3.65 to 3.85 Å", "Ca2": "3 Pd (1 at 2.89 and 2 at 3.13 Å), 8 Ca at 3.46 to 3.82 Å and 1 Ag at 3.54 Å", "Ca3": "3 Pd (2 at 3.04 and 1 at 3.06 Å), 2 Ag at 3.27 and 3.85 Å and 7 Ca at 3.50 to 3.83 Å", "Pd1": "8 Ca (2 at 2.88, 2 at 3.06 and 4 at 3.13 Å) and 1 Ag at 3.06 Å", "Pd2": "1 Pd at 2.78 Å and 8 Ca (2 at 2.89, 4 at 3.04 and 2 at 3.38 Å)", "Ag1": "12 Ca (4 at 3.39, 4 at 3.54 and 4 at 3.85 Å) [icosahedron]", "Ag2": "2 Pd at 3.06 Å and 8 Ca at 3.27 Å"}, "lowest_mixture_of_other_formulas": [{"formula": "Ca5Pd2", "space_group": "C2/c", "share_of_atoms": 0.467, "formation_energy_eV_per_atom": -0.484, "structure_is_from": "the Materials Project"}, {"formula": "Ca5Pd2Ag", "space_group": "I4/mcm", "share_of_atoms": 0.356, "formation_energy_eV_per_atom": -0.491, "structure_is_from": "Alexandria"}, {"formula": "Ca5Ag3", "space_group": "I4/mcm", "share_of_atoms": 0.178, "formation_energy_eV_per_atom": -0.257, "structure_is_from": "the Materials Project"}], "energy_above_that_mixture_meV_per_atom": 34}, "notes_on_the_results": {"notes": ["No lower state came from starting with parallel spins. The first, coarse run had moments, which died in the relaxation."]}, "run_times": {"relaxation_and_ground_state": ["The learned potential PET-MAD, first guess at the structure, which DFT may not use (18 atoms): 15 s on 4 vCPUs (AMD EPYC).", "r²SCAN single point, 2 runs (18 atoms): 35 s (72 k-points, light settings) and 62 s (3×3×3 k-mesh, spin-polarised) on 4 vCPUs (Intel Xeon).", "r²SCAN single point, 3 runs (18 atoms): from 8 s (72 k-points, spin-polarised, light settings) to 16 s (192 k-points) on 16 vCPUs (AMD EPYC), summing to 33 s.", "r²SCAN relaxation (18 atoms, 72 k-points, spin-polarised, 4 steps): 18 s on 16 vCPUs (AMD EPYC).", "r²SCAN single point with band energies (18 atoms, 96 k-points, bands at 90 k-points): 29 s on 16 vCPUs (Intel Xeon).", "Together these used 29 vCPU-minutes."]}}